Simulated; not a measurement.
{"conductor": "Pt (fcc)", "space_group": "Fm-3m (225)", "shape": "a free-standing (111) film", "atoms_in_the_bare_cut's_repeat": "Pt3", "cover_on_the_upper_face": "Cl", "nominal_thickness_nm_at_PBEsol's_lattice": 0.68, "series": ["The (111) films of Pt (fcc), with Cl on the upper face", "Covers on the 0.68 nm (111) film of Pt (fcc)"], "about": "The ballistic conductance counts the channels that are open along the current, with the atoms at rest. It's the most that this perfect periodic structure could pass, with ideal contacts, and isn't a resistivity: a real line conducts far less once it's longer than a mean free path, and roughness can scatter its surface's states most.", "method": "Plane-wave PAW DFT in VASP, in PBEsol, r²SCAN, RPBE and PBEsol+SOC, at 450 eV, with the datasets Cl and Pt, about 13 Å of vacuum and no dipole correction. The structure is PBEsol's, and in r²SCAN and RPBE it's scaled evenly to that method's own bulk volume, without being relaxed again. PBEsol+SOC adds spin–orbit coupling to PBEsol's converged potential, without further self-consistency. The self-consistent run, which gives the work function, has a Gaussian smearing of 0.06 eV, and k-points that span 60 Å or more. In its fixed potential we took the bands and their slopes at 2996 k-points in PBEsol, on a mesh that is 3 times as fine near the Fermi level. Our own script then continued each level linearly across its cell of that mesh, found the chemical potential at 300 K, and averaged the number of open channels over the electrons' energies. The bulk's values are calculated likewise, along the same direction. The nominal thickness is that of a layer that holds the conductor's atoms at the bulk's mean volume for an atom. The adsorption energy is over the bare film and half of a molecule of Cl2, at 0 K and with no zero-point energy, so a negative one binds. 1 fΩ m² is 10⁻¹⁵ Ω m², and one quantum is 77.5 µS.", "structure_found_by": "It's a flat cut through the crystal. It keeps PBEsol's bulk lattice along its plane, in the shortest repeat. PBEsol relaxed all its atoms, both as cut and from a shaken start with no symmetry. The shaken one ended no lower, to within 4 meV, so PBEsol then relaxed the other. Longer repeats and other packings weren't searched, so it needn't be the lowest form, and a real film might reconstruct or break up. One Cl atom in each 2 of those repeats was then set on the upper face at 6 places in turn, and the whole film was shaken and relaxed in PBEsol. Those ended up to 0.01 eV apart, and PBEsol relaxed the lowest, in any symmetry that it nearly had and that cost it no energy. Other coverages, other orders and starts beneath the face weren't tried. The cover has one atom in every 2 repeats of the bare film, or 7.5 per nm². It's perfectly ordered, so it changes the bands but scatters nothing. Its atoms lie 2.8 Å apart, in rows that are 4.8 Å apart and run at 60° to [10-1] and 30° to [1-21]. PBEsol's relaxation has 0.1 eV of smearing, and k-points that span 40 Å or more. With those it also tried a start with parallel moments and one with mixed signs. No moment of 0.1 μB stayed that lowers the cell by 3 meV, so the final runs start with no spin.", "tests": "Our sums gave free electrons' exact conductance within 1% in one, two and three dimensions, but they can miscount at a node or a small gap, usually upwards, unless the mesh there is very fine. Several metals' bulk conductances are within about 1% of those that a second code, our DFT code, gave by another method, and CoSi's and CuAl2's within 3%. A finer mesh moved most tested bulks' by at most about 1%. In seven films, of Cu, Ru, Mo, NiAl, MoP, CoSi and NbAs, a cutoff of 600 eV, 5 Å more vacuum, denser k-points or a finer mesh for the bands moved r²SCAN's conductance by at most 1.1%, its excess energy by 0.4% and its work function by 0.03 eV (0.7%). ", "lab_check": "The conductance hasn't been checked against measurements. The work functions missed our check, on 24 clean faces of ten elements, in films of 1.5 nm or more, against Derry, Kern and Worth's recommended values (as arXiv:1902.07811 quotes them). On average r²SCAN's were 0.28 eV (5.9%) off, PBEsol's 0.20 eV (4.2%) and RPBE's 0.41 eV (8.7%), mostly too low, where our mark was 5%. Their changes between faces were 38 to 43% off, against a mark of 35%, though about 89% had the right sign.", "results": {"PBEsol": {"ballistic_conductance_along": {"[10-1]": {"in_quanta_of_2e2_over_h_per_nm_of_width": 12.6, "per_area_of_the_cross_section_per_fOhm_m2": 1.44, "the_bulk's_per_fOhm_m2": 2.14, "over_the_bulk's": 0.674, "over_the_bare_film's": 0.753, "quanta_with_the_chemical_potential_shifted_by_eV": {"-0.2": 13.2, "-0.1": 12.9, "+0.1": 12.3, "+0.2": 11.3}, "conductivity_over_the_bulk's_if_all_states_had_one_lifetime": 0.545}, "[1-21]": {"in_quanta_of_2e2_over_h_per_nm_of_width": 14.2, "per_area_of_the_cross_section_per_fOhm_m2": 1.63, "the_bulk's_per_fOhm_m2": 2.17, "over_the_bulk's": 0.751, "over_the_bare_film's": 0.9, "quanta_with_the_chemical_potential_shifted_by_eV": {"-0.2": 13.9, "-0.1": 14.3, "+0.1": 12.7, "+0.2": 11.4}, "conductivity_over_the_bulk's_if_all_states_had_one_lifetime": 0.618}}, "density_of_states_at_the_chemical_potential_per_eV_and_atom_of_the_conductor": 1.62, "the_bulk's_density_of_states": 2.0, "mean_of_the_two_faces'_work_functions_eV": 5.64, "adsorption_energy_eV_per_atom": -1.04}, "r²SCAN": {"lengths_scaled_by": 1.0068, "ballistic_conductance_along": {"[10-1]": {"in_quanta_of_2e2_over_h_per_nm_of_width": 12.5, "per_area_of_the_cross_section_per_fOhm_m2": 1.42, "the_bulk's_per_fOhm_m2": 2.03, "over_the_bulk's": 0.698, "over_the_bare_film's": 0.787, "quanta_with_the_chemical_potential_shifted_by_eV": {"-0.2": 12.8, "-0.1": 12.6, "+0.1": 12.0, "+0.2": 11.0}, "conductivity_over_the_bulk's_if_all_states_had_one_lifetime": 0.57}, "[1-21]": {"in_quanta_of_2e2_over_h_per_nm_of_width": 13.8, "per_area_of_the_cross_section_per_fOhm_m2": 1.57, "the_bulk's_per_fOhm_m2": 2.06, "over_the_bulk's": 0.761, "over_the_bare_film's": 0.917, "quanta_with_the_chemical_potential_shifted_by_eV": {"-0.2": 13.3, "-0.1": 14.2, "+0.1": 12.3, "+0.2": 11.1}, "conductivity_over_the_bulk's_if_all_states_had_one_lifetime": 0.632}}, "density_of_states_at_the_chemical_potential_per_eV_and_atom_of_the_conductor": 1.52, "the_bulk's_density_of_states": 1.97, "mean_of_the_two_faces'_work_functions_eV": 5.71, "adsorption_energy_eV_per_atom": -1.04}, "RPBE": {"lengths_scaled_by": 1.0189, "ballistic_conductance_along": {"[10-1]": {"in_quanta_of_2e2_over_h_per_nm_of_width": 12.5, "per_area_of_the_cross_section_per_fOhm_m2": 1.4, "the_bulk's_per_fOhm_m2": 2.01, "over_the_bulk's": 0.696, "over_the_bare_film's": 0.773, "quanta_with_the_chemical_potential_shifted_by_eV": {"-0.2": 12.8, "-0.1": 12.7, "+0.1": 11.8, "+0.2": 10.7}, "conductivity_over_the_bulk's_if_all_states_had_one_lifetime": 0.554}, "[1-21]": {"in_quanta_of_2e2_over_h_per_nm_of_width": 13.9, "per_area_of_the_cross_section_per_fOhm_m2": 1.56, "the_bulk's_per_fOhm_m2": 2.04, "over_the_bulk's": 0.765, "over_the_bare_film's": 0.91, "quanta_with_the_chemical_potential_shifted_by_eV": {"-0.2": 13.3, "-0.1": 13.9, "+0.1": 12.2, "+0.2": 10.9}, "conductivity_over_the_bulk's_if_all_states_had_one_lifetime": 0.621}}, "density_of_states_at_the_chemical_potential_per_eV_and_atom_of_the_conductor": 1.78, "the_bulk's_density_of_states": 2.21, "mean_of_the_two_faces'_work_functions_eV": 5.52, "adsorption_energy_eV_per_atom": -0.57}, "PBEsol+SOC": {"ballistic_conductance_along": {"[10-1]": {"in_quanta_of_2e2_over_h_per_nm_of_width": 11.0, "per_area_of_the_cross_section_per_fOhm_m2": 1.25, "the_bulk's_per_fOhm_m2": 1.76, "over_the_bulk's": 0.71, "over_the_bare_film's": 0.782, "quanta_with_the_chemical_potential_shifted_by_eV": {"-0.2": 11.7, "-0.1": 11.3, "+0.1": 11.1, "+0.2": 10.9}, "conductivity_over_the_bulk's_if_all_states_had_one_lifetime": 0.593}, "[1-21]": {"in_quanta_of_2e2_over_h_per_nm_of_width": 12.4, "per_area_of_the_cross_section_per_fOhm_m2": 1.41, "the_bulk's_per_fOhm_m2": 1.77, "over_the_bulk's": 0.797, "over_the_bare_film's": 0.908, "quanta_with_the_chemical_potential_shifted_by_eV": {"-0.2": 12.1, "-0.1": 12.4, "+0.1": 11.6, "+0.2": 10.8}, "conductivity_over_the_bulk's_if_all_states_had_one_lifetime": 0.7}}, "density_of_states_at_the_chemical_potential_per_eV_and_atom_of_the_conductor": 1.53, "the_bulk's_density_of_states": 1.74}}, "agreement_on_the_conductance_per_area": {"[10-1]": {"range_across_methods_as_percent_of_their_mean": 14, "it_is": "below the bulk's in every method"}, "[1-21]": {"range_across_methods_as_percent_of_their_mean": 14, "it_is": "below the bulk's in every method"}}, "inside_the_film": {"about": "In PBEsol. The shares of the conductance along [10-1] weigh each state by its projections on the atoms' spheres, which favour d orbitals.", "layers": 3, "spacings_of_the_top_layers_in_the_bulk_and_here_A": [[2.262, 2.299], [2.262, 2.297]], "the_cover": {"atoms_per_nm2": 7.5, "height_over_the_conductor's_highest_atom_A": 1.93, "bonds_within_1.25_times_its_shortest_A": {"Pt": [2.39, 2.4]}, "percent_of_the_conductance": 2.8}, "percent_of_the_conductance_by_layer_from_the_top": [["Pt2", 29.1], ["Pt2", 36.6], ["Pt2", 31.5]]}, "structure_in_PBEsol": {"repeat_A": [[4.1548, 2.3988, 0.0], [-1.3849, 2.3988, 0.0]], "currents'_directions": {"[10-1]": [1.0, 0.0, 0.0], "[1-21]": [0.0, -1.0, 0.0]}, "atoms_A": [["Pt", 2.471, 1.8, 7.406], ["Pt", 1.285, 0.87, 9.647], ["Pt", 0.383, -0.239, 12.004], ["Pt", 3.83, 4.167, 7.402], ["Pt", 2.67, 3.267, 9.754], ["Pt", 1.823, 2.182, 11.996], ["Cl", 1.075, 0.995, 13.937]]}, "notes_on_the_results": {"doubts": ["Cl atoms this close in their rows probably repel one another, so they bind more weakly than in a sparser cover, and their overlap may be much of the change in conductance."]}, "run_times": ["PBEsol relaxation of a bulk crystal, in VASP, 2 runs (1 atoms): 8 to 11 s each on 16 vCPUs (AMD EPYC).", "PBEsol bands of a bulk crystal, in VASP (1 atoms): 111 s on 16 vCPUs (AMD EPYC).", "r²SCAN relaxation of a bulk crystal, in VASP, 2 runs (1 atoms): 14 to 28 s each on 16 vCPUs (AMD EPYC).", "r²SCAN bands of a bulk crystal, in VASP (1 atoms): 319 s on 16 vCPUs (AMD EPYC).", "RPBE relaxation of a bulk crystal, in VASP, 2 runs (1 atoms): 6 to 22 s each on 16 vCPUs (AMD EPYC).", "RPBE bands of a bulk crystal, in VASP (1 atoms): 39 s on 16 vCPUs (AMD EPYC).", "PBEsol bands with spin–orbit coupling of a bulk crystal, in VASP (1 atoms): 564 s on 16 vCPUs (AMD EPYC).", "PBEsol relaxation of a film, in VASP, 11 runs (3 to 7 atoms): 10 to 605 s each on 16 vCPUs (AMD EPYC, Intel Xeon).", "PBEsol single point of a film, in VASP, 5 runs (3 to 7 atoms): 21 to 285 s each on 16 vCPUs (AMD EPYC, Intel Xeon).", "PBEsol bands of a film, in VASP, 2 runs (3 to 7 atoms): 413 to 2,626 s each on 16 vCPUs (AMD EPYC, Intel Xeon).", "PBEsol single point of a bulk crystal, in VASP (1 atoms): 41 s on 16 vCPUs (AMD EPYC).", "r²SCAN bands of a film, in VASP, 2 runs (3 to 7 atoms): 404 to 7,077 s each on 16 vCPUs (AMD EPYC).", "r²SCAN single point of a bulk crystal, in VASP (1 atoms): 48 s on 16 vCPUs (AMD EPYC).", "RPBE bands of a film, in VASP, 2 runs (3 to 7 atoms): 185 to 3,047 s each on 16 vCPUs (AMD EPYC, Intel Xeon).", "RPBE single point of a bulk crystal, in VASP (1 atoms): 27 s on 16 vCPUs (Intel Xeon).", "PBEsol bands with spin–orbit coupling of a film, in VASP, 2 runs (3 to 7 atoms): 829 to 16,643 s each on 16 vCPUs (AMD EPYC, Intel Xeon).", "PBEsol relaxation of a film, in VASP, which ended unfinished, 3 runs (7 atoms): 830 to 1,184 s each on 16 vCPUs (AMD EPYC).", "PBEsol relaxation of a molecule, in VASP, 2 runs (2 atoms): 10 to 11 s each on 16 vCPUs (Intel Xeon).", "PBEsol single point of a molecule, in VASP (2 atoms): 6 s on 16 vCPUs (Intel Xeon).", "r²SCAN single point of a film, in VASP (3 atoms): 95 s on 16 vCPUs (Intel Xeon).", "r²SCAN relaxation of a molecule, in VASP, 2 runs (2 atoms): 20 to 36 s each on 16 vCPUs (Intel Xeon).", "r²SCAN single point of a molecule, in VASP (2 atoms): 18 s on 16 vCPUs (AMD EPYC).", "RPBE single point of a film, in VASP (3 atoms): 23 s on 16 vCPUs (Intel Xeon).", "RPBE relaxation of a molecule, in VASP, 2 runs (2 atoms): 8 to 14 s each on 16 vCPUs (AMD EPYC).", "RPBE single point of a molecule, in VASP (2 atoms): 9 s on 16 vCPUs (AMD EPYC)."]}